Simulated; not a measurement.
{"property": "how strain changes a hop's barrier", "host": "bcc Mo", "formula": "Mo", "defect": "Mg on a site of Mo paired with a vacancy of Mo", "symbol": "Mg_Mo–v_Mo", "method": "Plane-wave PAW DFT, in a supercell of 128 sites with 4×4×4 k-points, Methfessel–Paxton smearing of 0.2 eV and the defect's own symmetry, at 0 K and without vibrations, dispersion or spin–orbit coupling. The starts are the lowest form and the highest saddle of the lowest path for long-range travel that a search with elastic bands had found in r²SCAN, without strain and with an older build. That path keeps the vacancy within 4.5 Å of the guest. PBEsol relaxed the atoms to 0.005 eV/Å without strain, and to 0.01 at each strain of the series. The saddle, to twice those forces, came from a minimum-mode search on 2×2×2 k-points that tested its curvature and order once but not its ends, and was mostly followed by relaxations across that mode and our own Newton steps along it. r²SCAN and RPBE each moved the atoms again, without strain. Each method has its own lattice and elastic constants, and its cutoff's middle is 390 eV in PBEsol, 450 eV in r²SCAN and 390 eV in RPBE. Each relaxed cell was searched for lower electronic states of that symmetry. A strained one starts from the unstrained structure and magnetic order, so another form may come lower under strain. Dipoles come from the stress less the perfect supercell's, averaged over the defect's own symmetry.", "known_error": "This kind missed its check against measurements. The main methods missed five measured migration volumes, all small and four of them in metals, by 93% of their mean size on average, and one in its sign. PBEsol came within 15% on average of ten activation volumes of diffusion in Cu, Ag, Au and Al, but those are mostly the vacancy's formation. Five interstitials' anisotropies at rest in bcc metals came within 4% on average, though four were measured only as one range. No compound or saddle's anisotropy was checked. The k-mesh suits the barrier and the migration volume, in which its error mostly cancels, but is coarse for each state's own relaxation volume and dipole. ", "definitions": "Strain and stress are positive in tension. The conventional cell's a lies along x and its b in the plane of x and y, and tensors are listed as xx, yy, zz, yz, xz and xy. The elastic dipole is minus the formation energy's slope in the strain, with the atoms' chemical potentials fixed. The relaxation volume is that energy's slope in the pressure, where 1 Å³ is 6.24 meV/GPa. It's the crystal's change of volume at a fixed number of sites. An atom's listed neighbours are only its nearest, and may leave out bonds that are over about a tenth longer. So these volumes and the series leave out the new site that a vacancy's atom may take elsewhere, which its formation volume and enthalpy would include. The barrier is the saddle's energy over the lowest form's, which needn't lie beside it, and leaves out the defect's formation. The migration dipole is the saddle's less the mean over the lowest form's orientations, and a positive migration volume means that pressure raises the barrier. Under biaxial strain the crystal is a film on the named plane with a free face, and under uniaxial stress a bar along the named direction with free sides, both by linear elasticity. Slopes are for the printed orientation under each equivalent plane or direction. The series takes at each sign the one that lowers the energy most, as if the defect could turn, and does so for the form and the saddle separately, so it gives the easiest copy of this hop, which needn't be enough for long-range travel. The barrier's slopes hold only while a strain splits the lowest form's orientations by less than kT.", "notes": ["Another form lay within 0.15 eV of the lowest, and could fall below it under strain."], "host_crystal": {"space_group": "Im-3m", "a_b_c_Å": {"PBEsol": [3.13, 3.13, 3.13], "r²SCAN": [3.151, 3.151, 3.151], "RPBE": [3.175, 3.175, 3.175]}, "volume_per_atom_Å3": {"PBEsol": 15.33, "r²SCAN": 15.64, "RPBE": 16.0}, "bulk_modulus_GPa": {"PBEsol": 280, "r²SCAN": 272, "RPBE": 249}, "elastic_constants_in_PBEsol_GPa": {"C11": 498, "C12": 171, "C44": 106}}, "lowest_form": {"structure_in_PBEsol": {"point_group_within_0.04_Å": "3m", "in_words": "One Mg has 10 Mo at 2.72 to 3.00 Å, and lies 0.21 Å from a site of Mo, which in the perfect crystal has 8 neighbours at a mean 2.71 Å. A site of Mo, which in the perfect crystal has 8 neighbours at a mean 2.71 Å, is empty, with 1 Mg at 2.50 Å and 7 Mo at 2.68 to 2.70 Å from its middle.", "nearest_atoms_Å": ["Mg -0.72 -0.72 0.72", "Mo 2.27 -0.83 -2.27", "Mo 2.27 2.27 0.83", "Mo 2.27 2.27 -2.27", "Mo -0.83 2.27 -2.27", "Mo 2.27 -0.84 0.84", "Mo -0.84 2.27 0.84", "Mo -0.84 -0.84 -2.27", "Mo -2.45 0.77 -0.77", "Mo 0.77 0.77 2.45", "Mo 0.77 -2.45 -0.77", "Mo -2.41 -2.41 -0.74", "Mo 0.74 -2.41 2.41", "Mo -2.41 0.74 2.41", "Mo -2.41 -2.41 2.41"]}, "Bader_charges_and_volumes_in_PBEsol": "Mg +1.48 e and 5.7 Å³", "elastic_dipole_eV": {"PBEsol": [-7.8, -7.8, -7.8, 1.4, 1.4, -1.4], "r²SCAN": [-7.0, -7.0, -7.0, 1.3, 1.3, -1.3], "RPBE": [-6.0, -6.0, -6.0, 1.3, 1.3, -1.3]}, "relaxation_volume_Å3": {"PBEsol": -4.5, "r²SCAN": -4.1, "RPBE": -3.9}}, "saddle": {"structure_in_PBEsol": {"point_group_within_0.04_Å": "m", "in_words": "One Mg has 7 Mo at 2.72 to 2.86 Å and 1 Mo at 3.04 Å, and lies on a site of Mo, which in the perfect crystal has 8 neighbours at a mean 2.71 Å. A site of Mo, which in the perfect crystal has 8 neighbours at a mean 2.71 Å, is empty, with 1 Mo at 1.63 Å and 7 Mo at 2.64 to 2.74 Å from its middle. The host's other largest moves are Mo by 1.09 Å.", "nearest_atoms_Å": ["Mg -1.52 -1.52 -0.03", "Mo 0.58 0.58 -0.91", "Mo 3.04 3.04 -1.51", "Mo 3.06 -0.02 1.55", "Mo -0.02 3.06 1.55", "Mo 3.08 3.08 1.59", "Mo -0.01 -0.01 1.65", "Mo -3.20 0.00 -1.56", "Mo 0.00 -3.20 -1.56", "Mo 3.10 -0.06 -1.55", "Mo -0.06 3.10 -1.55", "Mo -3.18 -3.18 -1.55", "Mo -0.02 -3.21 1.62", "Mo -3.21 -0.02 1.62", "Mo -3.18 -3.18 1.61", "Mo -1.59 -1.59 -3.06"]}, "Bader_charges_and_volumes_in_PBEsol": "Mg +1.49 e and 5.4 Å³", "elastic_dipole_eV": {"PBEsol": [-7.7, -7.7, -8.6, -1.5, -1.5, -3.0], "r²SCAN": [-6.5, -6.5, -7.2, -1.5, -1.5, -2.8], "RPBE": [-5.5, -5.5, -6.3, -1.4, -1.4, -2.7]}, "relaxation_volume_Å3": {"PBEsol": -4.6, "r²SCAN": -4.0, "RPBE": -3.7}}, "hop": {"largest_moves_between_its_ends": "Mo by (-1.5, -1.5, -1.6) Å", "barrier_eV": {"PBEsol": 1.35, "r²SCAN": 1.45, "RPBE": 1.28}, "migration_dipole_eV": {"PBEsol": [0.1, 0.1, -0.8, -1.5, -1.5, -3.0], "r²SCAN": [0.5, 0.5, -0.2, -1.5, -1.5, -2.8], "RPBE": [0.5, 0.5, -0.3, -1.4, -1.4, -2.7]}, "migration_volume_Å3": {"PBEsol": -0.1, "r²SCAN": 0.1, "RPBE": 0.2}, "slopes_of_the_barrier": {"meV_per_%_of_biaxial_strain": {"(1 1 0)": {"PBEsol": -49, "r²SCAN": -52, "RPBE": -49}, "(1 -1 0)": {"PBEsol": 64, "r²SCAN": 55, "RPBE": 53}, "(1 0 -1), (0 1 -1)": {"PBEsol": 28, "r²SCAN": 23, "RPBE": 20}, "(1 0 1), (0 1 1)": {"PBEsol": -30, "r²SCAN": -33, "RPBE": -31}}, "meV_per_%_of_strain_under_uniaxial_stress": {"[1 0 0], [0 1 0]": {"PBEsol": -3, "r²SCAN": -4, "RPBE": -4}, "[0 0 1]": {"PBEsol": 8, "r²SCAN": 5, "RPBE": 5}}}, "classical_rates_with_an_assumed_prefactor_of_1e13_per_s": {"at_400_°C": {"log10_of_hops_per_s": {"PBEsol": 2.9, "r²SCAN": 2.2, "RPBE": 3.4}, "factor_at_1_GPa_of_pressure": {"PBEsol": 1.0, "r²SCAN": 0.99, "RPBE": 0.98}, "range_of_the_methods_in_decades": 1.2}}}, "agreement_of_the_methods": "Each of the defect's volumes and slopes has 3 methods. Of the 7 that aren't close to zero, they agree on every sign, and their range is a median 17% of the largest size.", "series_in_PBEsol": {"hydrostatic_pressure": {"volume_change_%": [-1.5, 0.0, 1.5], "pressure_GPa": [4.34, 0.0, -4.06], "lowest_form": {"mean_distance_from_Mg_to_its_10_nearest_Mo_Å": [2.832, 2.851, 2.871], "mean_distance_from_an_empty_site_of_Mo_to_its_neighbours_Å": [2.647, 2.665, 2.684]}, "saddle": {"mean_distance_from_Mg_to_its_8_nearest_Mo_Å": [2.791, 2.809, 2.827], "mean_distance_from_an_empty_site_of_Mo_to_its_neighbours_Å": [2.543, 2.559, 2.575]}, "barrier_eV": [1.343, 1.346, 1.348]}, "biaxial_strain_on_(1 1 0)_unless_another_is_named": {"strain_%": [-2.0, -1.0, 0.0, 1.0, 2.0], "stress_GPa": [-10.17, -4.84, 0.0, 4.36, 8.28], "volume_change_per_unit_strain": 1.09, "lowest_form": {"plane": ["(1 -1 0)", "(1 -1 0)", null, "(1 1 0)", "(1 1 0)"], "mean_distance_from_Mg_to_its_10_nearest_Mo_Å": [2.828, 2.839, 2.851, 2.868, 2.885], "mean_distance_from_an_empty_site_of_Mo_to_its_neighbours_Å": [2.636, 2.651, 2.665, 2.678, 2.69]}, "saddle": {"plane": ["(1 -1 0)", "(1 -1 0)", null, "(1 1 0)", "(1 1 0)"], "mean_distance_from_Mg_to_its_8_nearest_Mo_Å": [2.782, 2.795, 2.809, 2.827, 2.845], "mean_distance_from_an_empty_site_of_Mo_to_its_neighbours_Å": [2.53, 2.545, 2.559, 2.572, 2.586]}, "barrier_eV": [1.243, 1.301, 1.346, 1.318, 1.286]}, "uniaxial_stress_along_[1 0 0]_unless_another_is_named": {"strain_%": [-1.0, 0.0, 1.0], "stress_GPa": [-4.2, 0.0, 4.0], "volume_change_per_unit_strain": 0.49, "lowest_form": {"mean_distance_from_Mg_to_its_10_nearest_Mo_Å": [2.845, 2.851, 2.858], "mean_distance_from_an_empty_site_of_Mo_to_its_neighbours_Å": [2.66, 2.665, 2.671]}, "saddle": {"direction": ["[0 0 1]", null, "[1 0 0]"], "mean_distance_from_Mg_to_its_8_nearest_Mo_Å": [2.799, 2.809, 2.813], "mean_distance_from_an_empty_site_of_Mo_to_its_neighbours_Å": [2.553, 2.559, 2.564]}, "barrier_eV": [1.33, 1.346, 1.336]}}, "run_times": ["PBEsol relaxation and search for lower states of the perfect supercell, in the DFT code (128 atoms): 115 s on 32 vCPUs (AMD EPYC).", "PBEsol relaxation and search for lower states, in the DFT code (127 atoms): 675 s on 32 vCPUs (AMD EPYC).", "PBEsol relaxations and searches for lower states under strain of the perfect supercell, in the DFT code, 5 runs (128 atoms): 146 to 1,206 s each on 32 vCPUs (AMD EPYC).", "PBEsol relaxations and searches for lower states under strain, in the DFT code, 3 runs (127 atoms): 1,062 to 2,822 s each on 32 vCPUs (AMD EPYC).", "PBEsol saddle search, in the DFT code (127 atoms): 563 s on 32 vCPUs (AMD EPYC).", "PBEsol saddle search and search for lower states, in the DFT code (127 atoms): 1,147 s on 32 vCPUs (AMD EPYC).", "PBEsol saddle searches and searches for lower states under strain, in the DFT code, 3 runs (127 atoms): 1,432 to 3,827 s each on 32 vCPUs (AMD EPYC, Intel Xeon).", "PBEsol saddle searches and searches for lower states under strain, in the DFT code, in which at least one calculation stopped for want of memory (127 atoms): 2,539 s on 32 vCPUs (AMD EPYC).", "r²SCAN relaxation and search for lower states of the perfect supercell, in the DFT code (128 atoms): 70 s on 32 vCPUs (AMD EPYC).", "r²SCAN relaxation and search for lower states, in the DFT code (127 atoms): 888 s on 32 vCPUs (AMD EPYC).", "r²SCAN saddle search and search for lower states, in the DFT code (127 atoms): 1,839 s on 32 vCPUs (AMD EPYC).", "RPBE relaxation and search for lower states of the perfect supercell, in the DFT code (128 atoms): 49 s on 32 vCPUs (AMD EPYC).", "RPBE relaxation and search for lower states, in the DFT code (127 atoms): 477 s on 32 vCPUs (AMD EPYC).", "RPBE saddle search and search for lower states, in the DFT code (127 atoms): 1,106 s on 32 vCPUs (Intel Xeon)."]}